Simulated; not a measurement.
{"formula": "Cu2MgSiTeSe3", "space_group": "Cm", "property": "point defect", "of": {"defect": "Se vacancy", "site": ["Se", "2a", 0.885, 0, 0.7397]}, "method": {"name": "HSE06 supercell at one k-point, with the atoms held where r²SCAN left them after a search in PBEsol, and corrected for its size", "program": "VASP 6.6.1, with our DFT code for the band gap and the permittivities, and pydefect 0.10.1 for the correction", "known_error": "Seven anion vacancies' levels were 0.5 eV from measured ones on average."}, "notes": ["Only the nearest neighbours are listed, so longer bonds may be left out.", "The remaining notes are on the crystal's structure and ground state.", "r²SCAN puts Cu's and Ag's filled d levels too high, so such a compound's gap is typically 0.6 to 1.1 eV too narrow, and can close."], "caution": "Some of these results are doubtful; see the notes after them.", "structure": {"cell": {"a": 8.221, "b": 8.182, "c": 6.846, "beta": 125.95}, "sites": [["Cu", "4b", 0, 0.2374, 0], ["Mg", "2a", 0.4959, 0, 0.4671], ["Si", "2a", 0.9797, 0, 0.4823], ["Te", "2a", 0.3571, 0, 0.7535], ["Se", "2a", 0.885, 0, 0.7397], ["Se", "4b", 0.3611, 0.2746, 0.2292]], "relaxed_in": "r²SCAN", "starting_structure": "a calculated one from the Open Quantum Materials Database"}, "values": {"host_band_gap_eV": 1.78, "stable_charges": [2, 0], "further_charges_may_be_stable": true, "transition_levels": [{"charges": "+2/0", "above_valence_band_eV": 0.19, "below_conduction_band_eV": 1.59}]}, "ground_state": {"method": "r²SCAN", "program": "our DFT code", "energy_above_hull_meV_per_atom": 49, "magnetic_order": "none"}, "notes_on_the_results": {"notes": ["Charges from +2 to 0 were calculated, in a supercell of 48 atoms whose images lie 10.7 Å apart. There, at one mean-value k-point, away from Γ, VASP relaxed eight defect structures with PBEsol, and then, with r²SCAN, the best at each charge that the defect held. A relaxation stops, often at its first step in the second functional, once it is predicted to gain under 4 meV more in the first or 8 meV in the second, and that gain is counted. One that runs out of steps may have up to 50 meV left. The size correction (after Kumagai and Oba) uses a static permittivity of 9.5 to 10.0 by axis. Of two sites it is on the one that is lowest at a charge of +2, by 0.25 eV in PBEsol. Its other charges were started only there, and on another site its levels may differ.", "VASP then ran HSE06 on three of the defect's structures and on the perfect cell, with the atoms held. Those are the states that were stable in r²SCAN or might become so, and the hybrid hasn't tested any other charge. The valence-band top is the perfect cell's highest level, moved by r²SCAN's step from its k-point to the true top, and the gap of 1.8 eV is HSE06's by our DFT code. These values leave out spin–orbit coupling, which narrows the ground state's gap by 0.04 eV.", "As the Fermi level rises through the gap, the defect's charge seems to go from +2 to 0. (+2/0) lies 0.19 eV above the valence-band top and 1.59 eV below the conduction-band bottom. It takes more than one electron at once (negative U), and there the charge +1 lies 0.40 eV higher. No negative state was found to be stable in the gap.", "Counting from the valence-band top, the study from r²SCAN's energies, in the same gap, has (+2/0) at 0.31 eV.", "At a charge of +2, one Mg atom nearby moves 1.3 Å away from the site, and then has 2 Se at 2.54 Å, 1 Te at 2.73 Å and 2 Cu at 2.90 Å. At a charge of 0, its nearest Si (at first 2.31 Å away) moves about 0.35 Å inwards, its 2 nearest Cu (at first 2.42 Å away) move about 0.6 Å outwards, and its nearest Mg (at first 2.59 Å away) moves about 0.45 Å inwards.", "No run was made at a negative charge, since the search stops where PBEsol shows no level of the defect's own for more electrons, so such a state isn't ruled out. That near the valence-band top, and at so high a charge, (+2/0) may not lie in the gap at all, given the error of the correction for the cell's size.", "The study in r²SCAN has these doubts, which the hybrid hasn't tested. A separate search, for the crystal's doping limits, found this defect lower, with a formation energy at the valence-band top of 5.27 eV at a charge of −2, though perhaps on another site. So a stable charge or a level may be missing or wrong here."]}, "run_times": {"this_property": ["Our DFT code, r²SCAN single point (8 atoms, 60 k-points): 10 s on 4 vCPUs (AMD EPYC).", "Our DFT code, HSE06 single point with band energies (8 atoms, 75 k-points, bands at 4 k-points): 1.7 min on 16 vCPUs (AMD EPYC).", "Our DFT code, r²SCAN single point with band energies (8 atoms, 5×5×5 k-mesh, bands at 4 k-points): 16 s on 4 vCPUs (AMD EPYC).", "Our DFT code, r²SCAN DFPT Γ-point phonons, permittivity and Born charges with their ground state (8 atoms, 128 k-points, 432-point k-mesh for the density and further k-points of its own for the field's response): 2.3 min on 16 vCPUs (AMD EPYC).", "pydefect, finite-size charge corrections, 9 runs: 2 to 5 s each on 4 vCPUs (Intel Xeon), summing to 23 s.", "Its runs, timed or not, include those on the perfect crystal, and the semilocal search for the defect's structures."]}}